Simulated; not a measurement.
{"formula": "Rb2CdPH", "space_group": "P2_1/m", "property": "effective masses", "method": {"name": "r²SCAN+rVV10 without spin–orbit coupling or phonons, as the bare bands' conductivity masses, averaged over each edge's carriers at 300 K", "program": "The DFT code and BoltzTraP2 26.3.1", "known_error": "In our tests against HSE06 with spin–orbit coupling, r²SCAN's mean masses were 8% off for the electrons of 12 semiconductors and 13% off for the holes of nine, which were mostly too light."}, "notes": ["A carrier's mass is the harmonic mean over directions.", "The distance to the next band is the least at one k-point, among the states within 0.1 eV of the edge.", "Coordinates of k are in the reciprocal axes of the conventional cell.", "The remaining notes are on the crystal's structure and ground state.", "The gap in r²SCAN+rVV10 is typically 20 to 30% too narrow, by our tests."], "structure": {"cell": {"a": 7.311, "b": 4.353, "c": 9.49, "beta": 108.99}, "sites": [["Rb", "2e", 0.1644, 0.25, 0.4003], ["Rb", "2e", 0.2268, 0.25, 0.9521], ["Cd", "2e", 0.5376, 0.25, 0.7396], ["P", "2e", 0.6444, 0.25, 0.2938], ["H", "2e", 0.811, 0.25, 0.8224]], "relaxed_in": "r²SCAN+rVV10", "starting_structure": "a calculated one from the Alexandria database"}, "values": {"electron_mass_mₑ": 0.41, "electron_masses_by_direction_mₑ": {"along b": 0.32, "at 5° from a": 0.46, "at 5° from the normal to the ab plane": 0.49}, "electron_density_of_states_mass_mₑ": 0.63, "effective_density_of_conduction_states_at_300_K_per_cm3": 1.2e+19, "conduction_bottom_at": "near k = (0.33, 0, −0.29)", "distance_to_the_next_conduction_band_eV": 0.38, "hole_mass_mₑ": 2.4, "hole_masses_by_direction_mₑ": {"along b": 1.0, "at 3° from c": 4.7, "at 3° from the normal to the bc plane": 24}, "hole_density_of_states_mass_mₑ": 6.6, "effective_density_of_valence_states_at_300_K_per_cm3": 4.3e+20, "valence_top_at": "near k = (0.5, 0.4, 0)", "distance_to_the_next_valence_band_eV": 0.0}, "ground_state": {"method": "r²SCAN+rVV10", "program": "dft", "energy_above_hull_meV_per_atom": 36, "magnetic_order": "none"}, "notes_on_the_results": {"notes": ["The interpolation failed our checks on a uniform k-mesh of 192 points, so these masses are from one of 528, with any finer points near the band edges."]}, "run_times": {"this_property": ["r²SCAN+rVV10 single point with band energies, 12 runs (10 atoms, 36 k-points): from 9 s (bands at 59 k-points) to 27 s (bands at 758 k-points) on 16 vCPUs (Intel Xeon), summing to 3.4 min.", "r²SCAN+rVV10 single point with band energies, 2 runs (10 atoms, 36 k-points, bands at 2 k-points): 9 to 15 s each on 4 vCPUs (Intel Xeon).", "BoltzTraP2, band interpolation and Boltzmann transport (10 atoms, 6 bands, 608 irreducible k-points): 25 s on 4 vCPUs (AMD EPYC).", "BoltzTraP2, band interpolation and Boltzmann transport (10 atoms, 6 bands, 2,350 irreducible k-points): 2.2 min on 32 vCPUs (AMD EPYC).", "Together these used 2.1 vCPU-hours."]}}